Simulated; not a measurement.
{"formula": "Ag2CuTaTe4", "space_group": "P-42m", "property": "electronic permittivity and Born charges", "method": {"name": "HSE06 perturbation theory, with the ions held, on the structure from r²SCAN+rVV10", "program": "dft", "known_error": "In our tests of HSE06 on 19 crystals without moments, the electronic permittivity was typically 2% from the measured one, and at worst 35% too low."}, "notes": ["The indices and the reflectance, at normal incidence, hold well below the gap and above the vibrations, and the polarisability is by Clausius and Mossotti's relation. A single permittivity is a mean over directions, and the single index and the reflectance follow from the mean electronic permittivity. The principal indices are listed lowest first, and the birefringence is their spread.", "Tensors have x along a and y in the plane of a and b, and a Born tensor is that of the atom at its site's listed position, with a row for each direction of the field.", "The structure's stability wasn't tested in HSE06.", "The values leave out spin–orbit coupling.", "The remaining notes are on the crystal's structure and ground state.", "r²SCAN+rVV10 puts Cu's and Ag's filled d levels too high, so such a compound's gap is typically 0.6 to 1.1 eV too narrow, and can close."], "caution": "Some of these results are doubtful; see the notes after them.", "structure": {"cell": {"a": 6.309, "c": 5.967}, "sites": [["Ag", "2e", 0.5, 0, 0], ["Cu", "1b", 0.5, 0.5, 0.5], ["Ta", "1d", 0.5, 0.5, 0], ["Te", "4n", 0.2587, 0.2587, 0.2683]], "relaxed_in": "r²SCAN+rVV10", "starting_structure": "a calculated one, made by putting other elements into a structure from the Materials Project or the Crystallography Open Database and relaxing it with the learned potential PET-OMat"}, "values": {"electronic_permittivity": 6.87, "refractive_index": 2.62, "principal_refractive_indices": [2.581, 2.581, 2.701], "birefringence": 0.12, "reflectance_below_the_gap": 0.2, "electronic_polarisability_Å3_per_formula_unit": 37.5, "electronic_permittivity_tensor": [[6.66, 0, 0], [0, 6.66, 0], [0, 0, 7.3]], "born_charges_e": [{"site": "Ag", "mean": 0.38, "tensor": [[0.25, 0, 0], [0, 0.54, 0], [0, 0, 0.36]]}, {"site": "Cu", "mean": 0.18, "tensor": [[0.16, 0, 0], [0, 0.16, 0], [0, 0, 0.24]]}, {"site": "Ta", "mean": 1.44, "tensor": [[1.32, 0, 0], [0, 1.32, 0], [0, 0, 1.69]]}, {"site": "Te", "mean": -0.6, "tensor": [[-0.57, -0.56, 0.55], [-0.56, -0.57, 0.55], [0.64, 0.64, -0.66]]}]}, "ground_state": {"method": "r²SCAN+rVV10", "program": "dft", "energy_above_hull_meV_per_atom": 0, "magnetic_order": "none"}, "notes_on_the_results": {"notes": ["Those differ slightly, which adds to the error of any difference between the runs, and can by itself fail a check.", "The field's k-mesh was a little too coarse. So HSE06's response is corrected by two thirds of the change that r²SCAN shows from that mesh to a converged one, since HSE06's electronic permittivity changed by about that share in our tests. Uncorrected, the mean electronic permittivity is 6.74.", "Where the gap without exact exchange is narrow or closed, as it is here, HSE06's electronic permittivity can be far off."]}, "run_times": {"this_property": ["HSE06 single point (8 atoms, 3×3×3 k-mesh): 13 s on 16 vCPUs (AMD EPYC).", "HSE06 DFPT permittivity and Born charges with their ground state (8 atoms, 3×3×3 k-mesh): 7.1 min on 16 vCPUs (AMD EPYC).", "r²SCAN DFPT permittivity and Born charges with their ground state (8 atoms, 3×3×3 k-mesh): 1.9 min on 4 vCPUs (AMD EPYC).", "r²SCAN DFPT permittivity and Born charges with their ground state (8 atoms, 54 k-points, further k-points of its own for the field's response): 50 s on 4 vCPUs (AMD EPYC).", "Together these used 2.1 vCPU-hours."]}}